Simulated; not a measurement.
{"formula": "TaNbTe4", "space_group": "P-6m2", "property": "band gap", "method": {"name": "HSE06, without phonons or spin–orbit coupling", "program": "dft", "known_error": "In our tests HSE06 left no gap in two magnets that are measured to have one of about 1 eV or more."}, "notes": ["The calculation keeps the crystal's symmetry, so it could miss a gap that needs orbitals or charges to order, or atoms to pair.", "Spin–orbit coupling, which is left out, can open a gap in a partly filled 4d or 5d shell.", "An atomic sphere holds only a third to three quarters of a 4d or 5d ion's spin.", "The remaining notes are on the crystal's structure and ground state.", "r²SCAN+rVV10 can give a metal moments that are too large, or that the real one lacks, and can choose the wrong order."], "caution": "The crystal's structure or ground state is in some doubt; see the notes after the results.", "structure": {"cell": {"a": 3.693, "c": 14.108}, "sites": [["Ta", "1a", 0, 0, 0], ["Nb", "1d", "1/3", "2/3", 0.5], ["Te", "2g", 0, 0, 0.3704], ["Te", "2h", "1/3", "2/3", 0.1287]], "relaxed_in": "r²SCAN+rVV10", "starting_structure": "a calculated one from the Open Quantum Materials Database"}, "values": {"band_gap_eV": 0.0, "sizes_of_the_largest_moments_within_atomic_spheres_μB": {"Nb": 0.69, "Ta": 0.45}}, "ground_state": {"method": "r²SCAN+rVV10", "program": "dft", "energy_above_hull_meV_per_atom": 16, "band_gap_eV": 0.0, "band_gap_with_spin_orbit_eV": 0.0, "magnetic_order": "ferromagnetic", "kind_of_order_is_decided_in_this_method": false}, "notes_on_the_results": {"notes": ["It isn't counted as a half-metal in HSE06: the minority spin has a gap of 0.07 eV, but the Fermi level lies at or beyond its upper edge.", "The remaining notes are on the crystal's structure and ground state.", "Another structure of this formula, one from the Materials Project in space group P1, lies 8 meV per atom below the crystal.", "The magnetic order is undecided, since the lowest states are too close to rank with confidence."]}, "run_times": {"this_property": ["HSE06 single point with band energies, 2 runs (6 atoms, 128 k-points, bands at 5 k-points, spin-polarised): 95 s to 1.9 min each on 16 vCPUs (Intel Xeon).", "PBEsol+U single point, 4 runs (6 atoms, 16 k-points, spin-polarised): 6 to 12 s each on 4 vCPUs (Intel Xeon), summing to 38 s.", "PBEsol+U search for the lowest filling of the orbitals (6 atoms, 16 k-points, spin-polarised, light settings): 24 s on 4 vCPUs (Intel Xeon).", "Together these used 60 vCPU-minutes."]}}